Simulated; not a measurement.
{"formula": "Mg2PtSi2", "space_group": "P4/mbm", "property": "optical response and colour of a metal", "method": {"name": "r²SCAN", "program": "dft", "known_error": "In our tests on 21 metals, its reflectance near 633 nm missed the measured one by 4 percentage points in the median, but by 19 to 28 in copper, TiN and AuAl₂, and in an earlier test by 38 in VN."}, "notes": ["The spectrum is that of independent particles, without local fields or spin–orbit coupling. The free electrons' damping isn't calculated, but taken as 0.1 eV. The transitions between bands are smeared by 0.1 eV, and their lifetimes, which would smooth peaks and dips, are left out.", "A reflectance is a flat surface's at normal incidence, and the colour is that of its mirror reflection in daylight. They and ε are means over polarisations. The film is free-standing and has that mean ε, and the sunlight is AM1.5G. The sphere is far smaller than the wavelength, and a value for a range is a mean over photon energy. The dip is the lowest clear local minimum from 390 to 750 nm, and its place is only rough.", "The lowest plasmon is taken as the first energy at which ε₁ rises through zero with an ε₂ under 2, or under 5 if that zero is sharp. The strongest peak of energy loss can lie far higher. Over 8 eV ε₁ often grazes zero, so the plasmon can be many eV wide, and another zero could have counted. Its energy hasn't been tested against measurement."], "caution": "The crystal's structure or ground state is in some doubt; see the notes after the results.", "structure": {"cell": {"a": 6.211, "c": 4.334}, "sites": [["Mg", "4g", 0.1754, 0.6754, 0], ["Pt", "2b", 0, 0, 0.5], ["Si", "4h", 0.3664, 0.8664, 0.5]], "relaxed_in": "r²SCAN", "starting_structure": "a calculated one from the Alexandria database"}, "values": {"unscreened_plasma_energy_of_free_electrons_eV": 4.04, "least_unscreened_plasma_energy_over_polarisations_eV": 2.85, "polarisation_of_plasmon_and_onset": "along c", "lowest_plasmon_eV": 15.91, "interband_onset_eV": null, "reflectance_percent": {"450 nm": 44, "550 nm": 47, "633 nm": 52, "650 nm": 53}, "permittivity_at_633_nm": {"ε1": 7.7, "ε2": 17}, "dip_in_reflectance": {"wavelength_nm": 410, "reflectance_percent": 42}, "interband_ε2": {"0.5 eV": 45, "0.75 eV": 15, "1 eV": 7.5, "1.25 eV": 5.9, "1.5 eV": 8.6, "2 eV": 16, "3 eV": 17, "5 eV": 9.0}, "colour_CIELAB": {"L*": 74, "a*": 3, "b*": 4, "C*": 4}, "sunlight_absorbed_by_an_opaque_piece_percent": 47, "daylight_through_a_10_nm_film_percent": 30, "width_of_hyperbolic_range_eV": 0.64, "absorption_of_a_small_sphere_in_water_um2_per_um3": {"400 to 700 nm": 16, "700 to 1350 nm": 4.1}, "mean_interband_ε2_from_800_to_2500_nm": 13}, "ground_state": {"method": "r²SCAN", "program": "dft", "energy_above_hull_meV_per_atom": 28, "magnetic_order": "none"}, "notes_on_the_results": {"notes": ["The free electrons' plasma energy is 4.04 eV (2.8 across c and 5.7 along c). The plasmon is given for light polarised along c, where the crystal conducts best. That polarisation's ε₁ first rises through zero at 2.80 eV, but with an ε₂ of 5.2 that is too damped to count as a plasmon. The lowest zero that is sharp, or has little loss, is the plasmon at 15.91 eV.", "Up to 8 eV, the mean ε₂ of the transitions between bands has local peaks of 17 at 1.8 eV and 21 at 3.5 eV. For light polarised along c, the ε₂ of the transitions between bands is already over 1 at 0.3 eV, the lowest energy that is looked at, so no onset is given. A clear window, in which it stays under 1 just above the plasmon, is looked for only where the plasmon lies under 5 eV.", "At 633 nm, by axis, ε is 14 + 21i across c and −5.5 + 8.2i along c. Depending on the polarisation, it reflects 50% across c and 57% along c, a contrast of 7 points.", "Between 0.5 and 5 eV, a small sphere of it in water absorbs with its most prominent peak at 2.76 eV, where its cross-section for each volume is 19 μm² per μm³ and ε is −0.29 + 5.4i for the polarisation that absorbs most. By 5 eV that cross-section has risen further, to 53. The sphere's plasmon needs ε₁ near −3.5 and a small ε₂.", "From 0.95 eV to 1.59 eV the crystal is hyperbolic: ε₁ is negative for one polarisation and positive for another, and in both larger in size than ε₂. The loss matters least at 1.37 eV, where ε is 20 + 7.4i across c and −16 + 6.0i along c. Its lower end is set by the positive ε₁, and just beyond it ε is 8.3 + 8.6i across c. Its upper end is set by the negative ε₁, and just beyond it ε is −8.2 + 8.3i along c.", "The remaining notes are on the crystal's structure and ground state.", "Another structure of this formula, one from OQMD in space group C2/m, lies 19 meV per atom below the crystal."]}, "run_times": {"this_property": ["r²SCAN single point with independent-particle optics (10 atoms, 350 k-points, 175-point k-mesh for the optics, 108 bands, k·p interpolation between the k-points): 63 s on 4 vCPUs (AMD EPYC)."]}}